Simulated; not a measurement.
{"formula": "Ti6RhAs2", "space_group": "P-62m", "property": "optical response and colour of a metal", "method": {"name": "r²SCAN", "program": "dft", "known_error": "In our tests on 21 metals, its reflectance near 633 nm missed the measured one by 4 percentage points in the median, but by 19 to 28 in copper, TiN and AuAl₂, and in an earlier test by 38 in VN."}, "notes": ["The spectrum is that of independent particles, without local fields or spin–orbit coupling. The free electrons' damping isn't calculated, but taken as 0.1 eV. The transitions between bands are smeared by 0.1 eV, and their lifetimes, which would smooth peaks and dips, are left out.", "A reflectance is a flat surface's at normal incidence, and the colour is that of its mirror reflection in daylight. They and ε are means over polarisations. The film is free-standing and has that mean ε, and the sunlight is AM1.5G. The sphere is far smaller than the wavelength, and a value for a range is a mean over photon energy. The dip is the lowest clear local minimum from 390 to 750 nm, and its place is only rough.", "The lowest plasmon is taken as the first energy at which ε₁ rises through zero with an ε₂ under 2, or under 5 if that zero is sharp. The strongest peak of energy loss can lie far higher. Over 8 eV ε₁ often grazes zero, so the plasmon can be many eV wide, and another zero could have counted. Its energy hasn't been tested against measurement."], "values": {"unscreened_plasma_energy_of_free_electrons_eV": 3.26, "least_unscreened_plasma_energy_over_polarisations_eV": 2.16, "polarisation_of_plasmon_and_onset": "along c", "lowest_plasmon_eV": 9.61, "interband_onset_eV": null, "reflectance_percent": {"450 nm": 49, "550 nm": 54, "633 nm": 60, "650 nm": 60}, "permittivity_at_633_nm": {"ε1": -3.4, "ε2": 25}, "dip_in_reflectance": {"wavelength_nm": 430, "reflectance_percent": 49}, "interband_ε2": {"0.5 eV": 62, "0.75 eV": 44, "1 eV": 34, "1.25 eV": 40, "1.5 eV": 35, "2 eV": 24, "3 eV": 17, "5 eV": 8.8}, "plasmonic_quality_−ε1/ε2_at_633_nm": 0.13, "colour_CIELAB": {"L*": 79, "a*": 3, "b*": 6, "C*": 7}, "sunlight_absorbed_by_an_opaque_piece_percent": 41, "daylight_through_a_10_nm_film_percent": 23, "width_of_hyperbolic_range_eV": 0.0, "absorption_of_a_small_sphere_in_water_um2_per_um3": {"400 to 700 nm": 14, "700 to 1350 nm": 3.9}, "mean_interband_ε2_from_800_to_2500_nm": 41}, "structure": {"cell": {"a": 7.055, "c": 3.351}, "sites": [["Ti", "3f", 0.4132, 0, 0], ["Ti", "3g", 0.7397, 0, 0.5], ["Rh", "1a", 0, 0, 0], ["As", "2d", "1/3", "2/3", 0.5]], "relaxed_in": "r²SCAN", "starting_structure": "a calculated one from the Alexandria database"}, "ground_state": {"method": "r²SCAN", "program": "dft", "energy_above_hull_meV_per_atom": 62, "magnetic_order": "none"}, "notes_on_the_results": {"notes": ["The free electrons' plasma energy is 3.26 eV (2.2 across c and 4.7 along c). The plasmon is given for light polarised along c, where the crystal conducts best. That polarisation's ε₁ first rises through zero at 2.90 eV, but with an ε₂ of 15 that is too damped to count as a plasmon. The lowest zero that is sharp, or has little loss, is the plasmon at 9.61 eV.", "For light polarised along c, the ε₂ of the transitions between bands is already over 1 at 0.3 eV, the lowest energy that is looked at, so no onset is given. A clear window, in which it stays under 1 just above the plasmon, is looked for only where the plasmon lies under 5 eV.", "At 633 nm, depending on the polarisation, it reflects 58% across c and 63% along c, a contrast of 5 points.", "The absorption of a small sphere of it in water has no strong, clear peak between 0.5 and 5 eV, but rises to 57 μm² per μm³ by 5 eV. The sphere's plasmon needs ε₁ near −3.5 and a small ε₂.", "From 0.3 eV, the lowest energy that is looked at, to 1.88 eV, ε₁ is negative for one polarisation and positive for another, and that is the widest of several such stretches. But to count as hyperbolic it has to be larger in size than ε₂ in both, and no such range is 0.05 eV wide. Within that stretch it comes nearest at 0.90 eV, where ε is 16 + 35i across c and −19 + 40i along c."]}, "run_times": {"this_property": ["r²SCAN single point with independent-particle optics (9 atoms, 468 k-points, 141 bands, k·p interpolation between the k-points): 1.7 min on 4 vCPUs (AMD EPYC)."]}}